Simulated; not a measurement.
{"formula": "Li2Ti6O13", "space_group": "C2/m", "property": "elastic stiffness", "method": {"name": "r²SCAN, from the stresses under strains of about 1% with the atoms relaxed, at 0 K", "program": "dft", "known_error": "In our tests of r²SCAN on semiconductors and insulators without moments, the bulk modulus was typically 6% from the measured one (167 crystals), and the shear modulus 4%, mostly too high (57)."}, "notes": ["The constants are the independent ones, in Voigt's notation, with x along a and y in the plane of a and b.", "The first three moduli are a polycrystal's, as Hill's means of Reuss's and Voigt's bounds, and they give the sound speeds and the Debye temperature. The hydrostatic bulk modulus is a single crystal's, in the limit of zero pressure. The minimum conductivity is Cahill's estimate of what vibrations alone would carry in the same solid fully disordered, at high temperature, and isn't the crystal's.", "An elastically stable crystal can still have unstable vibrations.", "The remaining notes are on the crystal's structure and ground state.", "In a wide-gap oxide of Ti, V, Nb, Ta, Mo or W, the gap in r²SCAN is typically 0 to 15% below the measured edge of absorption, by our tests."], "caution": "Some of these results are doubtful; see the notes after them.", "structure": {"cell": {"a": 15.377, "b": 3.743, "c": 9.163, "beta": 99.5}, "sites": [["Li", "4i", 0.049, 0, 0.7527], ["Ti", "4i", 0.115, 0, 0.0939], ["Ti", "4i", 0.167, 0, 0.4354], ["Ti", "4i", 0.2295, 0, 0.7711], ["O", "2a", 0, 0, 0], ["O", "4i", 0.0736, 0, 0.2879], ["O", "4i", 0.1292, 0, 0.6129], ["O", "4i", 0.1584, 0, 0.9049], ["O", "4i", 0.2389, 0, 0.2432], ["O", "4i", 0.2958, 0, 0.5725], ["O", "4i", 0.3531, 0, 0.8878]], "relaxed_in": "r²SCAN", "starting_structure": "a measured one from the Crystallography Open Database"}, "values": {"bulk_modulus_GPa": 141, "shear_modulus_GPa": 41.3, "young_modulus_GPa": 113, "poisson_ratio": 0.37, "elastically_stable": true, "elastic_constants_GPa": {"C11": 206, "C12": 82.9, "C13": 93.1, "C22": 245, "C23": 98.0, "C33": 299, "C44": 59.3, "C55": 52.7, "C66": 8.1, "C15": 10.9, "C25": 3.9, "C35": 18.3, "C46": -0.2}, "density_g_per_cm3": 3.25, "hydrostatic_bulk_modulus_GPa": 138, "bulk_modulus_bounds_GPa": [138, 144], "shear_modulus_bounds_GPa": [26.9, 55.8], "universal_anisotropy_index": 5.4, "bulk_over_shear_modulus": 3.42, "young_moduli_along_x_y_z_GPa": [163, 197, 236], "linear_compressibilities_along_x_y_z_per_TPa": [3.24, 2.34, 1.66], "longitudinal_sound_speed_km_per_s": 7.77, "transverse_sound_speed_km_per_s": 3.57, "mean_sound_speed_km_per_s": 4.02, "debye_temperature_K": 517, "minimum_lattice_thermal_conductivity_W_per_m_K": 1.5}, "ground_state": {"method": "r²SCAN", "program": "dft", "energy_above_hull_meV_per_atom": 27, "magnetic_order": "none"}, "notes_on_the_results": {"notes": ["The crystal is so anisotropic that its polycrystal's shear modulus, and what follows from that, is only a rough guide."]}, "run_times": {"this_property": ["r²SCAN relaxation in a fixed cell for the elastic constants, 9 runs (21 atoms, 80 k-points): from 11 s (4 steps) to 29 s (7 steps) on 16 vCPUs, summing to 3.2 min."]}}